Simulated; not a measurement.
{"formula": "Sr3Mg2In3", "space_group": "Cmcm", "property": "electric field gradients and quadrupole couplings", "method": {"name": "r²SCAN", "program": "dft", "known_error": "In our tests on 74 crystals, 83 quadrupole couplings of various elements lay typically 10% from the measured ones, and within 25% four times in five, though small ones can be far off."}, "notes": ["The gradients are for atoms at rest. Vzz is the tensor's principal value of largest size. A coupling is the size of eQVzz/h, for the isotope's tabulated quadrupole moment Q (Stone, IAEA, INDC(NDS)-0833, 2021). A site's number counts its element's sites in the structure's order.", "Spin–orbit coupling is left out, which can move the gradients at and beside In. In our tests it moved some heavy elements' by next to nothing, and Bi's in Bi₂Se₃ by over half."], "caution": "Some of these results are doubtful; see the notes after them.", "values": {"sites": {"Sr1": {"Vzz_1e21_V_per_m2": 3.58, "asymmetry": 0.7, "isotope": "87Sr", "quadrupole_coupling_size_MHz": 26.4, "highest_NQR_line_MHz": 4.22}, "Sr2": {"Vzz_1e21_V_per_m2": 3.95, "asymmetry": 0.19, "isotope": "87Sr", "quadrupole_coupling_size_MHz": 29.2, "highest_NQR_line_MHz": 4.85}, "Mg": {"Vzz_1e21_V_per_m2": 0.59, "asymmetry": 0.83, "isotope": "25Mg", "quadrupole_coupling_size_MHz": 2.84, "highest_NQR_line_MHz": 0.772}, "In1": {"Vzz_1e21_V_per_m2": 2.93, "asymmetry": 0.94, "Vzz_axis": "along a", "isotope": "115In", "quadrupole_coupling_size_MHz": 54.7, "highest_NQR_line_MHz": 8.43}, "In2": {"Vzz_1e21_V_per_m2": -6.9, "asymmetry": 0.69, "Vzz_axis": "along a", "isotope": "115In", "quadrupole_coupling_size_MHz": 129, "highest_NQR_line_MHz": 20.6}}}, "structure": {"cell": {"a": 4.974, "b": 12.494, "c": 16.58}, "sites": [["Sr", "4c", 0, 0.134, 0.25], ["Sr", "8f", 0, 0.4189, 0.1111], ["Mg", "8f", 0, 0.2848, 0.5864], ["In", "4c", 0, 0.8376, 0.25], ["In", "8f", 0, 0.1056, 0.0402]], "relaxed_in": "r²SCAN", "starting_structure": "a calculated one from the Alexandria database"}, "ground_state": {"method": "r²SCAN", "program": "dft", "energy_above_hull_meV_per_atom": 31, "magnetic_order": "none"}, "notes_on_the_results": {"notes": ["At In1, a coarser mesh of k-points changes the gradient by 6%.", "By Löwdin's projections, In1's p orbital along the axis of Vzz holds 0.87 electrons, and the two across it 0.95 each on average; In2's p orbital along the axis of Vzz holds 1.05 electrons, and the two across it 0.89 each on average. These counts move charge from anions to cations, so they compare only between sites with like neighbours, and to about 0.03 electron. In our tests an imbalance of under 0.2 electron followed the gradient poorly.", "At Sr1, Sr2 and Mg, a coarser mesh of k-points may change the gradient by up to a quarter, or by 0.04 × 10²¹ V/m² where it is small.", "Where the asymmetry is near 1, Vzz's sign and axis say little."]}, "run_times": {"this_property": ["r²SCAN single point with electric field gradients, 2 runs (16 atoms): 18 s (160 k-points) and 29 s (450 k-points) on 16 vCPUs (AMD EPYC).", "r²SCAN single point (16 atoms, 160 k-points): 22 s on 16 vCPUs (AMD EPYC).", "Together these used 18 vCPU-minutes."]}}